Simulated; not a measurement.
{"formula": "VCrPd4", "space_group": "P4/mmm", "property": "electric field gradients and quadrupole couplings", "method": {"name": "r²SCAN", "program": "our DFT code", "known_error": "In our tests on 74 crystals, none a known magnet or with a U, 83 quadrupole couplings lay typically 10% from the measured ones, but small ones can be far off, and in four salts with nearly degenerate d orbitals Fe's Mössbauer splittings were mostly 1.6 to 3 times too large."}, "notes": ["The gradients are for atoms at rest. Vzz is the tensor's principal value of largest size. A coupling is the size of eQVzz/h, for the isotope's tabulated quadrupole moment Q (Stone, IAEA, INDC(NDS)-0833, 2021). A site's number counts its element's sites in the structure's order.", "The gradients are those of the magnetic state, whose order, uneven filling of the orbitals or slight distortion can give a site a gradient or an asymmetry that the structure's symmetry forbids. Where it makes a site's atoms differ, the largest is given. An NQR line leaves out the hyperfine field of that order, which would split it.", "The remaining notes are on the crystal's structure and ground state.", "r²SCAN puts the magnetic metals Cr, Fe and Co too low in energy beside many of their compounds, so one that has been made can seem unstable, most of all where that element is among its competing phases.", "r²SCAN can give a metal moments that are too large, or that the real one lacks, and can choose the wrong order."], "caution": "Some of these results are doubtful; see the notes after them.", "values": {"sites": {"V": {"Vzz_1e21_V_per_m2": -1.27, "asymmetry": 0.37, "Vzz_axis": "along c", "isotope": "51V", "quadrupole_coupling_size_MHz": 1.59, "highest_NQR_line_MHz": 0.337}, "Cr": {"Vzz_1e21_V_per_m2": -0.28, "asymmetry": 0.13, "isotope": "53Cr", "quadrupole_coupling_size_MHz": 1.0, "highest_NQR_line_MHz": 0.502}, "Pd1": {"Vzz_1e21_V_per_m2": 2.61, "asymmetry": 0.23, "isotope": "105Pd", "quadrupole_coupling_size_MHz": 41.6, "highest_NQR_line_MHz": 12.3}, "Pd2": {"Vzz_1e21_V_per_m2": 4.44, "asymmetry": 0.05, "isotope": "105Pd", "quadrupole_coupling_size_MHz": 70.9, "highest_NQR_line_MHz": 21.3}}}, "structure": {"cell": {"a": 2.747, "c": 11.581}, "sites": [["V", "1a", 0, 0, 0], ["Cr", "1d", 0.5, 0.5, 0.5], ["Pd", "2g", 0, 0, 0.3403], ["Pd", "2h", 0.5, 0.5, 0.1612]], "relaxed_in": "r²SCAN", "starting_structure": "a calculated one from the Alexandria database"}, "ground_state": {"method": "r²SCAN", "program": "our DFT code", "energy_above_hull_meV_per_atom": 17, "magnetic_order": "antiferromagnetic"}, "notes_on_the_results": {"notes": ["By Löwdin's projections, V's d orbitals hold 3.76 electrons, and dxy + dx²−y² − (dxz + dyz)/2 − dz² is +0.07, with z along the axis of Vzz. These counts move charge from anions to cations, so they compare only between sites with like neighbours, and to about 0.03 electron. A positive imbalance makes Vzz more positive, but uneven p orbitals, which aren't counted, often outweigh it.", "The gradient at Pd1 and Pd2 is what is left of large parts that cancel. In our repeats of gradients over 0.3 × 10²¹ V/m² that passed our other checks, our DFT code's and VASP's sizes differed by over a quarter at 3 of 36 sites of Pd and 12 of 55 of Pt.", "At Cr, Pd1 and Pd2, a coarser mesh of k-points may change the gradient by up to a quarter, or by 0.04 × 10²¹ V/m² where it is small."]}, "run_times": {"this_property": ["Our DFT code, r²SCAN single point with electric field gradients, 2 runs (12 atoms, spin-polarised): 2.1 min (486 k-points) and 5.2 min (1,056 k-points) on 4 vCPUs (Intel Xeon).", "Our DFT code, r²SCAN single point (12 atoms, 486 k-points, spin-polarised): 2.6 min on 4 vCPUs (Intel Xeon).", "Together these used 40 vCPU-minutes."]}}